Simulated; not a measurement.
{"formula": "Na5FeO4", "space_group": "Pbca", "property": "band gap", "method": {"name": "HSE06, without phonons or spin–orbit coupling", "program": "dft", "known_error": "In our tests on 44 magnetic insulators of 3d metals, HSE06 missed the measured gap, mostly an edge of absorption, by 0.7 eV on average, and was usually too wide."}, "notes": ["Excitations within a partly filled d shell can absorb light far below this gap.", "The remaining notes are on the crystal's structure and ground state.", "r²SCAN+U can choose the wrong magnetic order, or give one to a crystal that really has none."], "caution": "The crystal's structure or ground state is in some doubt; see the notes after the results.", "values": {"band_gap_eV": 3.46, "gap_type": "direct", "valence_top_at": "Γ", "conduction_bottom_at": "Γ", "least_direct_gap_eV": 3.46, "sizes_of_the_largest_moments_within_atomic_spheres_μB": {"Fe": 3.72, "O": 0.19}}, "structure": {"cell": {"a": 5.934, "b": 17.949, "c": 10.314}, "sites": [["Na", "8c", 0.0696, 0.1395, 0.2009], ["Na", "8c", 0.079, 0.0653, 0.939], ["Na", "8c", 0.0915, 0.5015, 0.163], ["Na", "8c", 0.1089, 0.6709, 0.8282], ["Na", "8c", 0.1094, 0.7485, 0.5823], ["Fe", "8c", 0.1703, 0.1236, 0.46], ["O", "8c", 0.1455, 0.6211, 0.0505], ["O", "8c", 0.1981, 0.5446, 0.3675], ["O", "8c", 0.2408, 0.6251, 0.6373], ["O", "8c", 0.2377, 0.7124, 0.3733]], "relaxed_in": "r²SCAN+U (U = 2.5 eV on Fe)", "starting_structure": "a measured one from the Crystallography Open Database"}, "ground_state": {"method": "r²SCAN+U", "program": "dft", "energy_above_hull_meV_per_atom": 2, "band_gap_eV": 2.56, "magnetic_order": "antiferromagnetic", "kind_of_order_is_decided_in_this_method": false}, "notes_on_the_results": {"notes": ["The remaining notes are on the crystal's structure and ground state.", "The magnetic order is undecided, since the lowest states are too close to rank with confidence."]}, "run_times": {"this_property": ["HSE06 single point with band energies (80 atoms, 6 k-points, bands at 1 k-point, spin-polarised): 2.8 min on 32 vCPUs (Intel Xeon)."]}}